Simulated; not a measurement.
{"material": "P2₁/m MoTe₂(001) on Fd-3m LaNi₂(100)", "family": "joints between two conductors", "design": {"substrate": "LaNi2", "film": "MoTe2 P2_1/m", "fit": 1}, "method": "One abrupt interface between two stoichiometric slabs in vacuum, at 0 K, with the film strained to the substrate. Indices are on the axes of each space group's standard setting. Each crystal was relaxed beforehand in r²SCAN+rVV10 in VASP. The learned potential PET-MAD ranked its faces and endings, and with D3 chose the arrangement, and but for magnetic metals and some other magnets set the film's thinning and inner displacements and each slab's far face, which DFT holds as they are. r²SCAN+rVV10 in our DFT code (PAW, 480 eV, dipole correction) relaxed up to 6 Å on each side of the interface, and the same atoms of each slab alone, for up to three pairs of endings. The values are those of the pair with the highest work of separation less the cost of its two cuts, which is the potential's less what the bare slabs gain in DFT.", "check_against_measurements": {"summary": "The works were compared with published values for 30 pairs. The 6 pairs of solid elements, whose values rest on estimated surface energies, were 0.27 J/m² off (root mean square), but the 24 of a metal on a carbide, nitride or boride, mostly measured as liquid drops and then raised by 28% (the median by which the solid metals' calculated surface energies exceed their liquids' measured surface tensions), were 1.3 J/m² too high on average, and their differences hardly beat predicting none (1.15 against 1.26 J/m²). The work functions of 41 faces, nearly all of elements, were 0.31 eV off, and 0.11 eV too low on average. Works between other compounds, and the distance, are unchecked. About a fifth of the library was added after this comparison: most of its magnets, ordered alloys and semimetals, every crystal of over 24 atoms, and those with Pr, Nd or a noble gas.", "properties": {"work of separation": {"bar": "missed, with an error in a change of 1.18 J/m², against a bar of 0.45 and 1.44 for predicting no change", "least_change_taken_as_resolved": "1.45 J/m²"}, "contact potential": {"bar": "missed, with an error in a change of 0.41 eV, against a bar of 0.30 and 0.82 for predicting no change", "least_change_taken_as_resolved": "0.45 eV"}}}, "warnings": ["Nothing tests how far the two crystals would react in time, or whether this interface could be grown. Other faces, endings or oxygen contents can give very different values."], "caution": "Some of these results are doubtful; see the notes after them.", "substrate": {"formula": "LaNi2", "space_group": "Fd-3m", "lattice_lengths_A": [7.277, 7.277, 7.277], "face": "(100)", "cells_in_the_ending": 1, "outer_planes_before_relaxing": "La, Ni₂ at 0.9 Å, La at 1.8 Å, Ni₂ at 2.7 Å", "on_the_relaxed_bare_face": "each element's outermost atom lies at a depth of 0.0 Å for La and 2.1 Å for Ni", "bare_work_function_eV": 2.63}, "film": {"formula": "MoTe2", "space_group": "P2_1/m", "lattice_lengths_A": [6.331, 3.497, 14.167], "face": "(001)", "cells_in_the_ending": 1, "outer_planes_before_relaxing": "Te, Te at 0.6 Å, Mo₂ at 2.1 Å", "on_the_relaxed_bare_face": "each element's outermost atom lies at a depth of 0.0 Å for Te and 1.9 Å for Mo", "note": "The lattice lengths are the unstrained crystal's, and the bare levels the strained film's.", "bare_work_function_eV": 4.79}, "fit": "6 cells of MoTe₂(001) on 5 of LaNi₂(100), with [1-10] along [001], in 132.4 Å² and 177 atoms; the film is strained by +1.9% and −2.2% in the plane and +0.4% along its normal", "values": {"work_of_separation_J_per_m2": 1.32, "shortest_distance_across_A": 2.47, "contact_potential_eV": 2.16}, "standard_errors": {}, "definitions": {"work_of_separation_J_per_m2": "The energy to part the interface into two relaxed slabs, with the film still strained.", "shortest_distance_across_A": "The shortest distance between an atom of the substrate and one of the film.", "contact_potential_eV": "The film's work function less the substrate's, on the bare faces that join."}, "search": ["the learned potential PET-MAD, with D3's dispersion, relaxed 128 placings of 6 pairs of endings, and has a work of separation of 1.51 J/m² for this one", "LaNi₂ ends, before relaxing and in one cell of its face, in La, Ni₂ at 0.9 Å, La at 1.8 Å, Ni₂ at 2.7 Å", "MoTe₂ ends, before relaxing and in one cell of its face, in Te, Te at 0.6 Å, Mo₂ at 2.1 Å"], "other_endings": ["in the same DFT with LaNi₂ ending in La, Ni at 0.9 Å, Ni₂ at 2.7 Å (the cut goes through a plane of Ni₂, and leaves it partly filled, with Ni), which ranks 0.13 J/m² behind: contact potential +1.80 eV and work of separation 1.37 J/m², with a bare work function of 2.99 eV for LaNi₂ and Te–Ni nearest across (its joined cell's furthest atom, of La, moved 2.91 Å; less sure, for a rearranged joined cell, a rearranged bare slab and a slab that may have changed form)", "in the same DFT with LaNi₂ ending in La, Ni at 0.9 Å, Ni₂ at 2.7 Å (the cut goes through a plane of Ni₂, and leaves it partly filled, with Ni) and MoTe₂ ending in another arrangement of the same planes, which ranks 0.14 J/m² behind: contact potential +1.82 eV and work of separation 1.38 J/m², with a bare work function of 2.99 eV for LaNi₂, a bare work function of 4.81 eV for MoTe₂ and Te–Ni nearest across (its joined cell's furthest atom, of La, moved 2.91 Å; less sure, for a rearranged joined cell, a rearranged bare slab and a slab that may have changed form)"], "bonding": "shortest distance across 2.47 Å (Te–Ni, the film's atom first); contacts within 1.17 times their covalent radii and 0.7 Å of both atoms' shortest: Te–Ni 1.5 per nm² at 2.47–2.49 Å, Te–La 15.1 per nm² at 3.02–4.04 Å", "structure": {"cell_A": [[5.145, 5.145, 0.0], [-15.436, 10.291, 0.0], [0.0, 0.0, 38.4]], "symbols": "Ni Ni La Ni Ni La Ni Ni La Ni Ni La Ni Ni La Ni Ni La Ni Ni La Ni Ni La Ni Ni La Ni Ni La Ni Ni La Ni Ni La Ni Ni La Ni Ni La Ni Ni La Ni Ni La Ni Ni La Ni Ni La Ni Ni La Ni Ni La Ni Ni La Ni Ni La Ni Ni La Ni Ni La Ni Ni La Ni Ni La Ni Ni La Ni Ni La Ni Ni La Ni Ni La Ni Ni La Ni Ni La Ni Ni La Ni Ni La Ni Ni La Te Te Mo Mo Te Te Te Te Mo Mo Te Te Te Te Mo Mo Te Te Te Te Mo Mo Te Te Te Te Mo Mo Te Te Te Te Mo Mo Te Te Te Te Mo Mo Te Te Te Te Mo Mo Te Te Te Te Mo Mo Te Te Te Te Mo Mo Te Te Te Te Mo Mo Te Te Te Te Mo Mo Te Te", "substrate_atoms": 105, "positions_from_the_learned_potential_A": [[-10.29, 14.15, 6.69], [-10.29, 11.58, 6.68], [-7.72, 12.87, 6.73], [-6.51, 10.29, 8.21], [-8.92, 10.29, 8.21], [-10.29, 12.86, 9.02], [-7.72, 11.61, 9.94], [-12.86, 8.97, 9.94], [-10.29, 10.29, 10.83], [-9.0, 12.86, 11.75], [-6.43, 12.86, 11.75], [-7.72, 10.29, 12.66], [-10.23, 14.15, 13.5], [-10.22, 11.61, 13.5], [-6.9, 12.85, 15.08], [-6.38, 10.16, 15.36], [-8.98, 10.26, 15.32], [-10.09, 12.83, 16.07], [-7.67, 11.19, 17.14], [-12.88, 9.46, 17.19], [-12.54, 11.98, 19.02], [-5.14, 9.01, 6.69], [-5.14, 6.43, 6.68], [-2.57, 7.73, 6.73], [-1.37, 5.14, 8.21], [-3.78, 5.15, 8.21], [-5.14, 7.72, 9.02], [-2.57, 6.47, 9.94], [-2.57, 8.97, 9.94], [-5.14, 5.14, 10.83], [-3.86, 7.72, 11.75], [-1.29, 7.72, 11.75], [-2.57, 5.15, 12.66], [-5.15, 8.95, 13.52], [-5.15, 6.49, 13.52], [-2.17, 7.72, 14.52], [-1.14, 5.03, 15.32], [-3.92, 5.24, 15.34], [-5.19, 7.62, 16.09], [-2.23, 6.43, 16.84], [-2.82, 8.97, 16.95], [-3.23, 6.58, 18.9], [-10.29, 9.01, 6.69], [-5.14, 11.58, 6.68], [-7.72, 7.73, 6.73], [-6.51, 5.14, 8.21], [-3.78, 10.29, 8.21], [-10.29, 7.72, 9.02], [-7.72, 6.47, 9.94], [-7.72, 8.97, 9.94], [-5.14, 10.29, 10.83], [-9.0, 7.72, 11.75], [-6.43, 7.72, 11.75], [-2.57, 10.29, 12.66], [-10.3, 9.07, 13.45], [-5.18, 11.49, 13.44], [-8.22, 7.68, 14.72], [-6.48, 5.18, 15.28], [-3.97, 10.27, 15.31], [-9.89, 9.32, 18.08], [-7.78, 6.32, 17.14], [-7.51, 8.8, 17.09], [-4.96, 10.47, 18.28], [0.0, 3.86, 6.69], [0.0, 1.29, 6.68], [2.57, 2.58, 6.73], [-11.66, 10.29, 8.21], [-14.07, 10.29, 8.21], [0.0, 2.57, 9.02], [-12.86, 11.61, 9.94], [2.57, 3.83, 9.94], [-10.29, 15.43, 10.83], [1.29, 2.57, 11.75], [-11.58, 12.86, 11.75], [-12.86, 10.29, 12.66], [-0.05, 3.78, 13.53], [-0.05, 1.32, 13.53], [2.56, 2.6, 14.32], [-11.42, 10.31, 15.37], [-14.18, 10.31, 15.28], [-0.07, 2.65, 16.34], [-12.83, 11.76, 16.69], [2.71, 3.96, 16.97], [4.45, 5.04, 18.62], [-5.14, 3.86, 6.69], [0.0, 6.43, 6.68], [-2.57, 2.58, 6.73], [3.78, 5.14, 8.21], [1.37, 5.15, 8.21], [0.0, 7.72, 9.02], [2.57, 6.47, 9.94], [-2.57, 3.83, 9.94], [0.0, 5.14, 10.83], [1.29, 7.72, 11.75], [-1.29, 2.57, 11.75], [2.57, 5.15, 12.66], [-5.15, 3.95, 13.48], [-0.0, 6.32, 13.45], [-3.1, 2.61, 14.68], [3.95, 5.19, 15.28], [1.29, 5.09, 15.28], [-5.48, 4.06, 17.6], [2.73, 6.49, 16.95], [-2.62, 3.9, 17.02], [0.61, 5.7, 18.11], [-11.07, 8.18, 31.72], [-8.51, 10.74, 31.15], [-4.87, 11.76, 29.77], [-7.46, 12.83, 29.56], [-8.96, 8.71, 28.2], [-6.41, 11.27, 27.61], [-7.97, 7.08, 24.54], [-11.29, 7.92, 24.39], [-9.05, 8.78, 22.77], [-7.4, 11.23, 22.73], [-5.14, 11.96, 21.18], [-8.38, 12.84, 18.83], [-11.93, 11.61, 31.72], [-9.37, 14.17, 31.15], [-10.87, 10.04, 29.77], [-13.46, 11.12, 29.56], [-9.82, 12.14, 28.2], [-12.41, 9.56, 27.61], [-8.8, 10.41, 24.91], [-12.4, 11.28, 24.22], [-9.84, 11.91, 22.98], [-8.14, 13.94, 22.87], [-11.0, 10.03, 21.27], [-14.23, 10.57, 21.13], [-3.35, 3.03, 31.72], [-0.8, 5.6, 31.15], [2.85, 6.61, 29.77], [0.26, 7.69, 29.56], [-1.24, 3.56, 28.2], [1.31, 6.13, 27.61], [-0.35, 2.06, 24.83], [-3.97, 2.7, 23.87], [-1.43, 3.17, 22.66], [0.29, 5.56, 22.34], [2.68, 6.31, 21.11], [-0.58, 7.51, 20.55], [2.65, 4.75, 31.72], [0.06, 2.17, 31.15], [-11.73, 13.47, 29.77], [1.11, 4.26, 29.56], [4.76, 5.28, 28.2], [2.17, 2.7, 27.61], [-9.9, 13.94, 24.85], [2.1, 4.64, 24.22], [4.51, 5.39, 22.94], [1.27, 2.53, 22.7], [-11.65, 13.44, 21.56], [0.13, 3.55, 20.43], [-4.21, 6.46, 31.72], [-1.65, 9.03, 31.15], [-3.15, 4.9, 29.77], [-5.75, 5.97, 29.56], [-2.1, 6.99, 28.2], [-4.69, 4.41, 27.61], [-1.39, 5.35, 24.38], [-4.63, 6.39, 23.99], [-2.31, 7.2, 22.55], [-5.7, 4.43, 22.37], [-3.18, 4.8, 21.34], [-6.78, 5.9, 20.22], [-5.07, 9.89, 31.72], [-7.66, 7.31, 31.15], [-4.01, 8.33, 29.77], [-6.6, 9.4, 29.56], [-2.96, 10.42, 28.2], [-5.55, 7.84, 27.61], [-2.02, 8.93, 24.53], [-5.43, 9.68, 24.01], [-3.13, 10.44, 22.53], [-6.53, 7.62, 22.35], [-4.27, 8.48, 21.05], [-7.58, 9.49, 20.59]], "relaxed_positions_A": [[-10.29, 14.15, 6.69], [-10.29, 11.58, 6.68], [-7.72, 12.87, 6.73], [-6.51, 10.29, 8.21], [-8.92, 10.29, 8.21], [-10.29, 12.86, 9.02], [-7.72, 11.61, 9.94], [-12.86, 8.97, 9.94], [-10.29, 10.29, 10.83], [-9.0, 12.86, 11.75], [-6.43, 12.86, 11.75], [-7.72, 10.29, 12.66], [-10.23, 14.14, 13.51], [-10.22, 11.62, 13.51], [-6.88, 12.88, 15.21], [-6.36, 10.19, 15.37], [-8.97, 10.26, 15.32], [-10.09, 12.87, 16.13], [-7.69, 11.12, 17.19], [-12.8, 9.56, 17.23], [-12.41, 11.66, 19.1], [-5.14, 9.01, 6.69], [-5.14, 6.43, 6.68], [-2.57, 7.73, 6.73], [-1.37, 5.14, 8.21], [-3.78, 5.15, 8.21], [-5.14, 7.72, 9.02], [-2.57, 6.47, 9.94], [-2.57, 8.97, 9.94], [-5.14, 5.14, 10.83], [-3.86, 7.72, 11.75], [-1.29, 7.72, 11.75], [-2.57, 5.15, 12.66], [-5.16, 8.97, 13.5], [-5.15, 6.46, 13.5], [-2.12, 7.69, 14.59], [-1.2, 4.99, 15.37], [-3.93, 5.19, 15.35], [-5.16, 7.61, 16.03], [-2.38, 6.37, 16.92], [-2.8, 8.97, 16.99], [-3.33, 6.73, 19.09], [-10.29, 9.01, 6.69], [-5.14, 11.58, 6.68], [-7.72, 7.73, 6.73], [-6.51, 5.14, 8.21], [-3.78, 10.29, 8.21], [-10.29, 7.72, 9.02], [-7.72, 6.47, 9.94], [-7.72, 8.97, 9.94], [-5.14, 10.29, 10.83], [-9.0, 7.72, 11.75], [-6.43, 7.72, 11.75], [-2.57, 10.29, 12.66], [-10.31, 9.07, 13.46], [-5.19, 11.5, 13.45], [-8.24, 7.66, 14.72], [-6.45, 5.14, 15.3], [-3.95, 10.25, 15.33], [-9.64, 9.23, 18.28], [-7.78, 6.32, 17.11], [-7.44, 8.78, 17.06], [-4.95, 10.45, 18.34], [0.0, 3.86, 6.69], [0.0, 1.29, 6.68], [2.57, 2.58, 6.73], [-11.66, 10.29, 8.21], [-14.07, 10.29, 8.21], [0.0, 2.57, 9.02], [-12.86, 11.61, 9.94], [2.57, 3.83, 9.94], [-10.29, 15.43, 10.83], [1.29, 2.57, 11.75], [-11.58, 12.86, 11.75], [-12.86, 10.29, 12.66], [-0.08, 3.77, 13.56], [-0.06, 1.31, 13.54], [2.54, 2.61, 14.36], [-11.4, 10.35, 15.39], [-14.19, 10.32, 15.3], [-0.14, 2.45, 16.36], [-12.84, 11.83, 16.72], [2.61, 3.95, 17.0], [4.16, 4.98, 18.71], [-5.14, 3.86, 6.69], [0.0, 6.43, 6.68], [-2.57, 2.58, 6.73], [3.78, 5.14, 8.21], [1.37, 5.15, 8.21], [0.0, 7.72, 9.02], [2.57, 6.47, 9.94], [-2.57, 3.83, 9.94], [0.0, 5.14, 10.83], [1.29, 7.72, 11.75], [-1.29, 2.57, 11.75], [2.57, 5.15, 12.66], [-5.15, 3.93, 13.47], [-0.0, 6.31, 13.45], [-3.08, 2.6, 14.7], [3.88, 5.17, 15.29], [1.21, 5.06, 15.32], [-5.48, 4.06, 17.74], [2.5, 6.47, 17.01], [-2.64, 3.88, 17.07], [0.31, 5.54, 18.07], [-10.98, 8.29, 32.04], [-8.43, 10.86, 31.47], [-4.78, 11.87, 30.09], [-7.38, 12.95, 29.88], [-8.88, 8.82, 28.52], [-6.32, 11.39, 27.93], [-7.9, 7.19, 24.84], [-11.27, 8.04, 24.49], [-8.95, 8.71, 22.94], [-7.42, 11.39, 22.82], [-5.11, 12.07, 21.29], [-8.27, 12.89, 18.81], [-11.84, 11.72, 32.04], [-9.29, 14.29, 31.47], [-10.78, 10.16, 30.09], [-13.38, 11.23, 29.88], [-9.74, 12.25, 28.52], [-12.33, 9.67, 27.93], [-8.87, 10.62, 24.94], [-12.33, 11.51, 24.47], [-9.82, 12.39, 23.14], [-8.14, 14.33, 23.13], [-10.91, 10.15, 21.54], [-14.38, 10.52, 21.15], [-3.27, 3.15, 32.04], [-0.71, 5.71, 31.47], [2.94, 6.73, 30.09], [0.34, 7.8, 29.88], [-1.16, 3.67, 28.52], [1.39, 6.24, 27.93], [-0.44, 2.02, 25.0], [-4.06, 2.69, 24.03], [-1.51, 3.14, 22.83], [0.22, 5.51, 22.55], [2.61, 6.28, 21.31], [-0.55, 7.5, 20.69], [2.74, 4.86, 32.04], [0.15, 2.28, 31.47], [-11.64, 13.59, 30.09], [1.2, 4.37, 29.88], [4.84, 5.39, 28.52], [2.25, 2.81, 27.93], [-9.87, 14.12, 25.17], [2.04, 4.58, 24.38], [4.48, 5.28, 23.13], [1.18, 2.38, 22.87], [-11.84, 13.42, 21.62], [0.07, 3.54, 20.64], [-4.12, 6.58, 32.04], [-1.57, 9.14, 31.47], [-3.07, 5.01, 30.09], [-5.66, 6.09, 29.88], [-2.02, 7.1, 28.52], [-4.61, 4.53, 27.93], [-1.43, 5.23, 24.63], [-4.56, 6.37, 24.19], [-2.14, 7.09, 22.79], [-5.72, 4.48, 22.55], [-3.19, 4.81, 21.44], [-6.72, 5.96, 20.45], [-4.98, 10.01, 32.04], [-7.57, 7.43, 31.47], [-3.92, 8.44, 30.09], [-6.52, 9.52, 29.88], [-2.88, 10.54, 28.52], [-5.47, 7.96, 27.93], [-2.09, 9.01, 24.67], [-5.48, 9.85, 24.17], [-3.14, 10.7, 22.74], [-6.46, 7.65, 22.61], [-4.13, 8.53, 21.38], [-7.48, 9.53, 20.82]], "largest_force_eV_per_A": 0.056}, "notes_on_the_results": {"warnings": ["MoTe₂ has few states at its Fermi level, which its faces, strain or doping can therefore move, and it's calculated without spin–orbit coupling.", "The joined cell has rearranged, moving an atom of La in LaNi₂ by 2.7 Å and an atom of Te in MoTe₂ by 2.0 Å, and another search could end elsewhere.", "The crystals have begun to react or mix, and the values include that. These atoms have lost at least half of their shortest bonds to their own crystal, and are bonded to the other: 1 Te of MoTe₂ (from Mo to Ni).", "Alone, the slab of LaNi₂ has rearranged, moving an atom of La by 3.6 Å. Its bare levels are that slab's, and the work is measured against it."]}, "run_times": ["structure search with the learned potential PET-MAD and D3 (177 atoms): 634 s on 16 vCPUs (Intel Xeon).", "r²SCAN+rVV10 relaxation of a slab in our DFT code, 7 runs (72 to 177 atoms): 153 to 3,148 s each on 16 vCPUs (AMD EPYC, Intel Xeon).", "r²SCAN+rVV10 single point of a slab in our DFT code, 5 runs (105 to 177 atoms): 221 to 1,081 s each on 60 vCPUs (AMD EPYC, Intel Xeon).", "r²SCAN+rVV10 single point of a slab in our DFT code, 2 runs (72 atoms): 148 to 159 s each on 16 vCPUs (AMD EPYC)."]}